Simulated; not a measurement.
{"formula": "SiSeS", "space_group": "C2/m", "property": "point defect", "of": {"defect": "F on S's site"}, "method": {"name": "HSE06 supercell at one k-point, with the atoms held where r²SCAN+rVV10 left them after a search in PBEsol, and corrected for its size", "program": "VASP 6.6.1, with our DFT code for the band gap and the permittivities, and pydefect 0.10.1 for the correction", "known_error": "Twenty donors' levels were 0.13 eV from measured ones on average, but the eight deeper than 0.1 eV were 0.3 off and the worst 1.2."}, "notes": ["Charges from +1 to −1 were calculated, in a supercell of 48 atoms whose images lie 11.4 Å apart. There, at one mean-value k-point, away from Γ, VASP relaxed eleven defect structures with PBEsol, and then, with r²SCAN+rVV10, the best at each charge that the defect held. A relaxation stops, often at its first step in the second functional, once it is predicted to gain under 4 meV more in the first or 8 meV in the second, and that gain is counted. One that runs out of steps may have up to 50 meV left. The size correction (after Kumagai and Oba) uses a static permittivity of 3.7 to 8.4 by axis.", "Only the nearest neighbours are listed, so longer bonds may be left out.", "The remaining notes are on the crystal's structure and ground state.", "The gap in r²SCAN+rVV10 is typically 20 to 30% too narrow, by our tests."], "caution": "Some of these results are doubtful; see the notes after them.", "values": {"host_band_gap_eV": 3.14, "stable_charges": [1, 0, -1], "transition_levels": [{"charges": "+1/0", "above_valence_band_eV": 1.23, "below_conduction_band_eV": 1.91}, {"charges": "0/-1", "above_valence_band_eV": 2.13, "below_conduction_band_eV": 1.01}]}, "structure": {"cell": {"a": 11.296, "b": 5.684, "c": 5.688, "beta": 120.38}, "sites": [["Si", "4g", 0, 0.2439, 0], ["Se", "4i", 0.3734, 0, 0.6543], ["S", "4i", 0.1137, 0, 0.9046]], "relaxed_in": "r²SCAN+rVV10", "starting_structure": "a calculated one from the Open Quantum Materials Database"}, "ground_state": {"method": "r²SCAN+rVV10", "program": "our DFT code", "energy_above_hull_meV_per_atom": 15, "magnetic_order": "none"}, "notes_on_the_results": {"notes": ["VASP then ran HSE06 on three of the defect's structures and on the perfect cell, with the atoms held. Those are the states that were stable in r²SCAN or might become so, and the hybrid hasn't tested any other charge. The valence-band top is the perfect cell's highest level, moved by r²SCAN's step from its k-point to the true top, and the gap of 3.1 eV is HSE06's by our DFT code.", "As the Fermi level rises through the gap, the defect's charge goes from +1 to 0, then −1. (+1/0) lies 1.23 eV above the valence-band top and 1.91 eV below the conduction-band bottom. (0/−1) lies 2.13 eV above the valence-band top and 1.01 eV below the conduction-band bottom.", "Counting from the valence-band top, the study from r²SCAN+rVV10's energies, in the same gap, has (+1/0) at 1.15 eV; (0/−1) at 2.09 eV.", "At a charge of +1, it has 2 Si at 1.82 to 1.88 Å, where S had 2 Si at 2.14 Å, and lies 0.7 Å off the site. At a charge of 0, with one unpaired electron and 50% of the atoms' spin on one Si, it has 1 Si at 1.63 Å, where S had 2 Si at 2.14 Å (of which 1 Si is now 2.78 Å away), and lies 0.7 Å off the site. At a charge of −1, it has 1 Si at 1.63 Å, where S had 2 Si at 2.14 Å (of which 1 Si is now 2.94 Å away), and lies 1.2 Å off the site, and one Si atom has moved 1.0 Å off its site.", "At a charge of +1 and −1 at least one starting structure didn't settle, or rearranged the whole cell, and is left out.", "HSE06 often makes so wide a gap too narrow, by a few tenths of an eV or, in the widest, by over 2 eV, so levels may lie further from one edge or both than is given, and one just inside the true gap may be missed."]}, "run_times": {"this_property": ["Our DFT code, r²SCAN single point, 2 runs (6 atoms): 7 s (60 k-points) and 10 s (245 k-points) on 4 vCPUs (AMD EPYC).", "Our DFT code, r²SCAN single point with band energies, 4 runs (6 atoms): from 6 s (60 k-points, bands at 15 k-points) to 10 s (60 k-points, bands at 118 k-points) on 4 vCPUs (AMD EPYC), summing to 30 s.", "Our DFT code, HSE06 single point with band energies, 2 runs (6 atoms, 60 k-points): 33 s (bands at 3 k-points) and 37 s (bands at 1 k-point) on 16 vCPUs (AMD EPYC).", "Our DFT code, r²SCAN DFPT Γ-point phonons, permittivity and Born charges with their ground state (6 atoms, 120 k-points, further k-points of its own for the field's response): 21 s on 16 vCPUs (AMD EPYC).", "pydefect, finite-size charge corrections, 12 runs: 2 to 3 s each on 4 vCPUs, summing to 25 s.", "Its runs, timed or not, include those on the perfect crystal, and the semilocal search for the defect's structures."]}}